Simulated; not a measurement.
{"formula": "Y3Pd2Au", "space_group": "P2_1/m", "property": "relaxed structure and formation energy", "method": {"name": "r²SCAN", "program": "our DFT code", "known_error": "On alloys and other crystals with few anions or none in our tests, it missed measured formation enthalpies by 0.05 eV per atom and volumes by 1.5% on average. Its competing phases and elements may have used any of our builds. Put on one zero, their energies agreed within 0.13 meV per atom in nine of ten, but about one magnetic run in fifty ended in another state."}, "notes": ["A learned potential took the relaxation's first steps, and DFT finished it. No distortion of lower symmetry was looked for, except any that an order of spins or orbitals brings, so the crystal may be unstable against one.", "The values with spin–orbit coupling rest on a further run, with no atom moved. All the others leave it out. In our tests on six compounds, our DFT code and VASP differed by 0.01 eV per atom on average in the coupling's effect on the formation energy.", "The hull is built from a list of measured and predicted phases of these elements, in the same method. Most of those were relaxed by a learned potential and then loosely by DFT, which in a few left the potential's cell as it was.", "In our tests the cohesive energies of 22 transition metals missed by 0.4 eV per atom on average, and a compound carries its elements' errors in proportion.", "The states at the Fermi level are averaged over about 0.1 eV.", "A label such as Y1 counts that element's sites, in the structure's order.", "The formation energy is relative to hcp Y (ferromagnetic in r²SCAN, unlike the real metal; the moments lower that metal by about 40 meV per Y atom), fcc Pd (ferromagnetic in r²SCAN, unlike the real metal; the moments lower that metal by about 10 meV per Pd atom) and fcc Au.", "Our list of phases has no other structure of this formula, so none was compared."], "values": {"formation_energy_eV_per_atom": -0.936, "energy_above_hull_meV_per_atom": 0, "cohesive_energy_eV_per_atom": 4.93, "band_gap_eV": 0.0, "states_at_fermi_level_per_eV_per_atom": 0.64, "unenhanced_sommerfeld_coefficient_mJ_per_K2_per_mol_of_atoms": 1.5, "density_g_per_cm3": 8.2, "volume_Å3_per_atom": 22.83, "magnetic_order": "none", "formation_energy_with_spin_orbit_eV_per_atom": -0.948, "band_gap_with_spin_orbit_eV": 0.0, "states_at_fermi_level_with_spin_orbit_per_eV_per_atom": 0.61, "dimensions_of_bonding": 3, "is_polar": false, "nearest_neighbours_Å": {"Y–Pd": 2.9, "Pd–Au": 2.92, "Pd–Pd": 2.92, "Y–Au": 2.95}, "neighbours": {"Y1": "5 Pd at 2.90 to 3.03 Å, 2 Au at 3.04 Å and 8 Y at 3.67 to 3.85 Å", "Y2": "4 Au (1 at 2.95, 1 at 3.00 and 2 at 3.05 Å), 3 Pd (1 at 3.01 and 2 at 3.04 Å) and 8 Y at 3.67 to 3.85 Å", "Y3": "6 Pd (1 at 2.93, 3 at 3.00 and 2 at 3.02 Å), 1 Au at 3.02 Å and 8 Y at 3.67 to 3.79 Å", "Pd1": "7 Y at 2.90 to 3.04 Å and 2 Au at 2.92 Å", "Pd2": "2 Pd at 2.92 Å and 7 Y at 2.93 to 3.01 Å", "Au": "2 Pd at 2.92 Å and 7 Y at 2.95 to 3.05 Å"}, "lowest_mixture_of_other_formulas": [{"formula": "Y2PdAu", "space_group": "P2_1/m", "share_of_atoms": 0.667, "formation_energy_eV_per_atom": -0.942, "structure_is_from": "Alexandria"}, {"formula": "YPd", "space_group": "Cmcm", "share_of_atoms": 0.333, "formation_energy_eV_per_atom": -0.921, "structure_is_from": "the Materials Project"}], "energy_above_that_mixture_meV_per_atom": -1}, "structure": {"cell": {"a": 5.585, "b": 4.618, "c": 10.701, "beta": 96.85}, "sites": [["Y", "2e", 0.0928, 0.25, 0.2926], ["Y", "2e", 0.2488, 0.25, 0.9551], ["Y", "2e", 0.3818, 0.25, 0.6192], ["Pd", "2e", 0.5835, 0.25, 0.1977], ["Pd", "2e", 0.8537, 0.25, 0.5258], ["Au", "2e", 0.731, 0.25, 0.8578]], "relaxed_in": "r²SCAN", "before_relaxation": {"source": "a guess, made by putting other elements into another crystal's structure, and relaxing or resizing it with learned potentials", "space_group": "P2_1/m", "cell": {"a": 5.63, "b": 4.607, "c": 10.649, "beta": 96.26}, "sites": [["Y", "2e", 0.0977, 0.25, 0.2914], ["Y", "2e", 0.2492, 0.25, 0.9557], ["Y", "2e", 0.377, 0.25, 0.6206], ["Pd", "2e", 0.5888, 0.25, 0.1964], ["Pd", "2e", 0.8508, 0.25, 0.5258], ["Au", "2e", 0.7325, 0.25, 0.8588]]}}, "notes_on_the_results": {"notes": ["The relaxed crystal is itself among the listed phases, one built by analogy with a form of Dy₃NiPd₂.", "No lower state came from starting with parallel or opposed spins."]}, "run_times": {"relaxation_and_ground_state": ["The learned potential PET-MAD, first guess at the structure, which DFT may not use (12 atoms): 12 s on 4 vCPUs (AMD EPYC).", "Our DFT code, r²SCAN single point, 2 runs (12 atoms): 16 s (120 k-points, light settings) and 31 s (32 k-points, spin-polarised) on 4 vCPUs (AMD EPYC).", "Our DFT code, r²SCAN single point, 9 runs (12 atoms): from 11 s to 18 s (both of those: 120 k-points, spin-polarised, light settings) on 16 vCPUs (AMD EPYC), summing to 2.0 min.", "Our DFT code, r²SCAN relaxation, 2 runs (12 atoms): 17 s (144 k-points, 6 steps) and 23 s (324 k-points, 4 steps) on 16 vCPUs (AMD EPYC).", "Our DFT code, r²SCAN single point with band energies (12 atoms, 180 k-points, bands at 248 k-points): 23 s on 16 vCPUs (AMD EPYC).", "Our DFT code, r²SCAN single point with density of states (12 atoms, 64 k-points, 512-point k-mesh for the density of states): 12 s on 16 vCPUs (AMD EPYC).", "Our DFT code, r²SCAN+SOC single point with density of states (12 atoms, 64 k-points, 512-point k-mesh for the density of states): 49 s on 16 vCPUs (AMD EPYC).", "Together these used 68 vCPU-minutes."]}}